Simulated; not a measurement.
{"material": "amorphous SiO₂/largely crystalline HfO₂ with an oxide layer of 75% Be and 25% Ca", "family": "dipole layers between amorphous silica and largely crystalline hafnia", "design": {"dopant": "Be", "codopant": "Ca", "share": 25}, "added_cations_1e14_per_cm2": {"Be": 5.44, "Ca": 1.81}, "method": "Learned potentials made this structure. NEP89 quenched the two films, and PET-MAD relaxed them, and then, with every mass set to 25 u, melted the middle of the stack at 5000 K, held it at 3200 K for 4.5 ps, cooled it to 1400 K in 9 ps and then to 100 K, and relaxed it. r²SCAN at 500 eV (PAW, Γ point, dipole correction) then relaxed it for up to 12 steps, towards 0.12 eV/Å. Atoms tagged 0 stayed where the potentials put them, and those tagged 2 moved as one body. The undoped stacks' and crystalline oxides' values were calculated beforehand in the DFT code, with the same PAW files. A threshold shift is the vacuum step of a blank, which is the same stack with a layer of HfO₂, less this stack's.", "check_against_measurements": "This method missed its check: for six elements, differences between mean shifts were 0.32 V off, where 0.25 was allowed and predicting no change gives 0.44. That supports a large change's direction, and not its size. The other quantities are unchecked. No measured shift was compared for Be. No measured shift was compared for Ca.", "limits": "There is no silicon channel, gate metal or fixed charge, and the layer was put at the interface by hand. The potentials have no explicit long-range electrostatics. PET-MAD's energies favour large dipoles more than r²SCAN's do, so it probably exaggerates differences between layers. The slab's free faces can set its gap. The melt's height is fixed by an assumed volume for each oxide, which the added thickness mostly repeats.", "note": "This is one small glass. Its step scatters from glass to glass by 0.6 to 1.2 V, depending on the layer, so only the mean of many is a prediction. A state's shares are as the DFT code divides it among the atoms, and another division would give other shares.", "zero_of_the_shifts": "The blank only adds HfO₂ to HfO₂, which should shift nothing, yet its vacuum step lies 0.26 ± 0.05 V from that of the stack with no layer, for an unknown cause. So the zero of these shifts is unsure by about that much, and those from the blank were mostly more negative than the measured ones. This layer's mean shift is negative from the blank and positive from the stack with no layer, so the calculation doesn't show which way it moves a threshold.", "threshold_shift_of_all_cells_V": {"mean": -0.222, "standard_error": 0.069, "cells": 128, "mean_from_the_stack_with_no_layer": 0.042}, "r2SCAN": {"vacuum_step_hafnia_less_silica_eV": 0.319, "slab_gap_eV": 3.896, "highest_filled_state_shares": {"O": 0.95, "Si": 0.0, "Hf": 0.05, "Ca": 0.0, "Be": 0.0}, "lowest_empty_state_shares": {"O": 0.73, "Si": 0.23, "Hf": 0.02, "Ca": 0.02, "Be": 0.0}, "threshold_shift_V": -1.609, "largest_force_left_eV_per_angstrom": 0.065, "dopants": {"Be": {"effective_coordination_number": 3.27, "oxygen_bond_angstrom": 1.59, "share_of_its_oxygens_on_Si": 0.18, "share_of_its_oxygens_on_Hf": 0.82}, "Ca": {"effective_coordination_number": 4.29, "oxygen_bond_angstrom": 2.315, "share_of_its_oxygens_on_Si": 0.62, "share_of_its_oxygens_on_Hf": 0.12}}, "Si_O_Si_bridges": 45, "oxygens_on_one_Si": 6, "O_O_bonds": 0}, "structure_from_the_learned_potentials": {"cell_angstrom": [10.5, 10.5, 28.0], "elements": "O Si O Si O O O Si Si Si Si O O O O O O O Si O O O O O O O O Si Si O O O Si Si Si Si O O O O O Si O Si Si O O Si O O O Si Si Si O O Si O O O O O O O O O O Si Si O O Si O O O Hf Hf O O O O Hf Hf O O Hf O O O Hf Hf O Hf O O O O O O Hf Hf Hf O Hf Hf O O O O O O O O O Hf Hf Hf O O O O Hf Hf O O O Hf O O Hf O Hf Hf O Hf O O O O Hf O O O O Ca Ca O O O Be O O Be Be O Be Be O Be O", "tags": "0001110010001000011100110010001011000011000011100001111111001111101111101221112211222212211111211122221112111111111222212222221111212121221222221111111111111111", "positions_angstrom": [[5.39, 8.342, 5.92], [2.246, 3.444, 6.004], [2.34, 6.485, 7.988], [3.591, 8.882, 11.044], [9.082, 5.256, 10.743], [6.549, 9.21, 12.802], [1.194, 2.421, 5.286], [0.856, 8.887, 6.503], [7.794, 4.397, 10.24], [4.861, 2.137, 6.619], [2.404, 6.354, 6.359], [0.125, 1.775, 7.612], [9.54, 9.64, 10.515], [1.341, 10.381, 6.065], [5.27, 7.155, 8.236], [6.27, 3.005, 6.631], [5.158, 4.375, 8.479], [5.439, 2.39, 10.482], [1.971, 1.094, 11.201], [3.314, 4.635, 12.779], [3.773, 2.955, 5.712], [7.704, 4.504, 8.514], [8.033, 5.349, 13.81], [1.182, 4.832, 11.395], [3.962, 6.274, 5.99], [1.108, 8.76, 8.1], [2.474, 7.984, 10.268], [6.443, 4.4, 7.483], [5.823, 9.786, 6.534], [7.312, 9.922, 5.945], [8.874, 10.231, 13.005], [1.628, 7.661, 5.764], [6.602, 5.167, 13.058], [6.851, 1.72, 10.97], [0.986, 2.712, 8.592], [5.941, 8.342, 9.091], [6.418, 5.698, 6.491], [5.719, 9.681, 8.163], [3.107, 10.436, 11.035], [0.174, 8.396, 12.515], [4.353, 1.982, 8.17], [0.433, 1.247, 6.108], [5.031, 0.62, 6.06], [8.786, 10.09, 6.498], [10.126, 9.808, 12.036], [5.032, 8.605, 10.389], [3.882, 8.39, 12.6], [1.553, 7.498, 9.002], [9.752, 8.802, 6.235], [9.444, 0.815, 5.646], [1.853, 4.984, 5.669], [2.576, 3.974, 11.55], [0.099, 5.166, 10.225], [5.367, 8.195, 13.367], [0.707, 0.504, 11.98], [2.484, 2.393, 12.089], [7.322, 0.052, 13.431], [7.206, 0.353, 10.197], [0.121, 3.906, 9.239], [8.699, 10.322, 8.113], [7.51, 8.33, 9.485], [6.714, 4.921, 11.381], [5.745, 4.025, 13.794], [0.35, 6.628, 9.609], [1.566, 1.734, 9.763], [2.088, 3.343, 7.603], [3.297, 3.836, 10.101], [8.265, 9.808, 9.567], [4.543, 3.126, 9.325], [7.986, 2.813, 10.559], [6.834, 1.356, 12.554], [5.295, 6.881, 6.634], [5.958, 7.613, 19.157], [7.73, 0.529, 22.709], [7.402, 9.279, 20.896], [7.326, 4.06, 17.448], [6.976, 0.719, 17.088], [8.599, 7.389, 18.51], [10.171, 0.534, 22.658], [4.873, 9.286, 20.7], [1.131, 5.793, 17.119], [1.987, 3.936, 17.282], [1.039, 4.029, 21.185], [2.479, 4.028, 22.711], [4.92, 7.534, 22.658], [8.876, 5.78, 22.285], [8.893, 5.214, 16.602], [7.73, 4.029, 22.714], [2.152, 2.279, 20.897], [9.827, 2.169, 18.473], [1.856, 7.772, 17.109], [2.686, 9.599, 17.552], [4.0, 3.091, 14.062], [6.093, 0.607, 19.008], [2.48, 0.528, 22.711], [3.654, 7.324, 18.051], [8.734, 0.28, 18.3], [0.773, 0.519, 18.972], [7.402, 2.281, 20.898], [3.624, 5.779, 22.286], [3.625, 9.278, 22.285], [6.289, 4.031, 21.186], [0.775, 4.01, 19.021], [9.966, 5.704, 18.449], [9.735, 9.077, 18.613], [2.152, 9.279, 20.896], [4.836, 0.176, 16.884], [10.085, 6.725, 14.736], [10.41, 8.585, 16.754], [8.772, 4.039, 18.862], [0.461, 2.558, 16.84], [6.059, 4.022, 19.099], [6.651, 8.972, 17.238], [3.643, 4.184, 18.378], [4.539, 2.165, 18.564], [1.038, 0.53, 21.186], [8.876, 2.28, 22.286], [10.171, 4.035, 22.655], [10.125, 2.286, 20.701], [0.732, 7.568, 19.03], [7.73, 7.529, 22.71], [1.04, 7.53, 21.183], [8.875, 9.279, 22.285], [2.48, 7.528, 22.709], [10.124, 9.289, 20.699], [10.123, 5.788, 20.7], [4.891, 5.831, 18.633], [4.156, 1.144, 14.25], [8.317, 2.3, 17.042], [3.474, 10.136, 15.449], [2.152, 5.778, 20.896], [4.67, 9.372, 18.516], [6.289, 7.53, 21.185], [5.858, 2.533, 17.014], [6.289, 0.529, 21.184], [2.685, 1.878, 17.532], [7.402, 5.779, 20.899], [10.171, 7.534, 22.656], [6.4, 5.972, 17.329], [3.625, 2.278, 22.287], [4.874, 2.285, 20.702], [4.92, 4.034, 22.658], [4.92, 0.531, 22.657], [4.873, 5.788, 20.701], [1.558, 7.025, 13.631], [8.569, 7.508, 13.108], [2.505, 8.185, 15.278], [8.057, 8.137, 15.191], [3.589, 0.48, 19.318], [9.506, 7.91, 15.637], [7.126, 0.168, 15.032], [1.754, 0.508, 15.39], [2.304, 0.459, 18.419], [6.746, 8.805, 15.657], [2.939, 3.803, 15.5], [7.048, 7.509, 17.955], [1.536, 1.523, 16.411], [5.94, 6.697, 13.094], [8.994, 5.656, 15.109], [5.242, 8.625, 14.909]]}, "structure_after_r2SCAN": {"cell_angstrom": [10.5, 10.5, 28.0], "elements": "O Si O Si O O O Si Si Si Si O O O O O O O Si O O O O O O O O Si Si O O O Si Si Si Si O O O O O Si O Si Si O O Si O O O Si Si Si O O Si O O O O O O O O O O Si Si O O Si O O O Hf Hf O O O O Hf Hf O O Hf O O O Hf Hf O Hf O O O O O O Hf Hf Hf O Hf Hf O O O O O O O O O Hf Hf Hf O O O O Hf Hf O O O Hf O O Hf O Hf Hf O Hf O O O O Hf O O O O Ca Ca O O O Be O O Be Be O Be Be O Be O", "tags": "0001110010001000011100110010001011000011000011100001111111001111101111101221112211222212211111211122221112111111111222212222221111212121221222221111111111111111", "positions_angstrom": [[5.39, 8.342, 5.92], [2.246, 3.444, 6.004], [2.34, 6.485, 7.988], [3.562, 8.912, 10.996], [9.058, 5.254, 10.728], [6.485, 9.133, 12.607], [1.194, 2.421, 5.286], [0.856, 8.887, 6.503], [7.783, 4.375, 10.206], [4.861, 2.137, 6.619], [2.404, 6.354, 6.359], [0.125, 1.775, 7.612], [9.56, 9.664, 10.45], [1.341, 10.381, 6.065], [5.27, 7.155, 8.236], [6.27, 3.005, 6.631], [5.158, 4.375, 8.479], [5.425, 2.395, 10.465], [1.952, 1.102, 11.19], [3.366, 4.673, 12.675], [3.773, 2.955, 5.712], [7.704, 4.504, 8.514], [7.95, 5.291, 13.541], [1.172, 4.866, 11.377], [3.962, 6.274, 5.99], [1.108, 8.76, 8.1], [2.458, 7.985, 10.246], [6.443, 4.4, 7.483], [5.823, 9.786, 6.534], [7.312, 9.922, 5.945], [8.832, 10.157, 12.893], [1.628, 7.661, 5.764], [6.486, 5.113, 12.895], [6.838, 1.714, 10.928], [0.986, 2.712, 8.592], [5.941, 8.342, 9.091], [6.418, 5.698, 6.491], [5.719, 9.681, 8.163], [3.093, 10.464, 10.968], [0.168, 8.343, 12.368], [4.353, 1.982, 8.17], [0.433, 1.247, 6.108], [5.031, 0.62, 6.06], [8.786, 10.09, 6.498], [10.132, 9.779, 11.983], [4.999, 8.619, 10.348], [3.812, 8.4, 12.523], [1.553, 7.498, 9.002], [9.752, 8.802, 6.235], [9.444, 0.815, 5.646], [1.853, 4.984, 5.669], [2.576, 4.002, 11.505], [0.077, 5.174, 10.21], [5.31, 8.128, 13.224], [0.694, 0.496, 11.956], [2.457, 2.425, 12.052], [7.268, -0.054, 13.274], [7.18, 0.358, 10.136], [0.121, 3.906, 9.239], [8.699, 10.322, 8.113], [7.507, 8.327, 9.49], [6.617, 4.899, 11.215], [5.705, 3.94, 13.651], [0.33, 6.626, 9.574], [1.552, 1.73, 9.748], [2.088, 3.343, 7.603], [3.256, 3.828, 10.04], [8.257, 9.813, 9.557], [4.533, 3.13, 9.318], [7.991, 2.797, 10.537], [6.811, 1.31, 12.487], [5.295, 6.881, 6.634], [5.685, 7.522, 18.787], [7.435, 0.445, 22.341], [7.107, 9.195, 20.528], [7.061, 3.986, 17.089], [6.737, 0.64, 16.824], [8.346, 7.28, 18.176], [9.876, 0.45, 22.29], [4.578, 9.202, 20.332], [0.889, 5.711, 16.786], [1.701, 3.844, 16.936], [0.745, 3.945, 20.817], [2.184, 3.944, 22.343], [4.625, 7.45, 22.29], [8.581, 5.695, 21.917], [8.676, 5.139, 16.285], [7.435, 3.945, 22.345], [1.858, 2.195, 20.529], [9.57, 2.103, 18.119], [1.6, 7.684, 16.806], [2.425, 9.527, 17.194], [3.953, 2.975, 13.93], [5.804, 0.552, 18.672], [2.185, 0.444, 22.343], [3.377, 7.252, 17.747], [8.475, 0.241, 18.027], [0.512, 0.442, 18.598], [7.107, 2.197, 20.53], [3.33, 5.695, 21.918], [3.33, 9.194, 21.917], [5.995, 3.947, 20.818], [0.486, 3.892, 18.649], [9.697, 5.62, 18.111], [9.434, 9.001, 18.263], [1.857, 9.195, 20.528], [4.61, 0.05, 16.566], [9.972, 6.639, 14.45], [10.184, 8.554, 16.421], [8.483, 3.967, 18.516], [0.202, 2.454, 16.449], [5.774, 3.93, 18.715], [6.565, 8.918, 16.971], [3.359, 4.102, 18.015], [4.254, 2.095, 18.208], [0.744, 0.445, 20.817], [8.581, 2.196, 21.918], [9.876, 3.951, 22.287], [9.83, 2.202, 20.333], [0.456, 7.503, 18.671], [7.436, 7.445, 22.342], [0.745, 7.446, 20.815], [8.58, 9.195, 21.917], [2.185, 7.444, 22.341], [9.829, 9.204, 20.331], [9.828, 5.704, 20.332], [4.623, 5.742, 18.267], [4.044, 1.029, 13.981], [8.048, 2.229, 16.7], [3.254, 10.014, 15.137], [1.857, 5.694, 20.528], [4.371, 9.287, 18.198], [5.994, 7.445, 20.817], [5.556, 2.463, 16.614], [5.994, 0.445, 20.816], [2.425, 1.779, 17.16], [7.108, 5.694, 20.531], [9.876, 7.45, 22.288], [6.137, 5.89, 16.961], [3.33, 2.194, 21.919], [4.58, 2.201, 20.334], [4.625, 3.949, 22.29], [4.626, 0.447, 22.289], [4.578, 5.704, 20.333], [1.485, 6.821, 13.409], [8.507, 7.408, 12.794], [2.34, 8.062, 14.988], [7.914, 8.019, 14.853], [3.308, 0.401, 18.969], [9.357, 7.836, 15.309], [7.008, 0.012, 14.846], [1.563, 0.434, 14.985], [2.036, 0.384, 18.056], [6.667, 8.751, 15.414], [2.699, 3.702, 15.18], [6.808, 7.431, 17.638], [1.294, 1.439, 16.019], [5.814, 6.629, 12.888], [8.856, 5.599, 14.826], [5.152, 8.53, 14.749]]}, "run_times": ["melt and quench of 2 cells with the learned potential PET-MAD, 64 runs (160 atoms): 3,147 to 11,234 s each on 4 vCPUs (AMD EPYC, Intel Xeon).", "r²SCAN relaxation, 128 runs (160 atoms): 100 to 1,109 s each on 16 vCPUs (AMD EPYC, Intel Xeon).", "HSE06 single point, 4 runs (160 atoms): 388 to 697 s each on 16 vCPUs (AMD EPYC, Intel Xeon)."]}